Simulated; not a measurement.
{"formula": "LaPt2As2", "space_group": "P4/nmm", "property": "relaxed structure and formation energy", "method": {"name": "r²SCAN", "program": "our DFT code", "known_error": "On compounds other than oxides and halides in our tests, it missed measured formation enthalpies by 0.06 eV per atom and volumes by 1.6% on average. Its competing phases and elements may have used any of our builds. Put on one zero, their energies agreed within 0.13 meV per atom in nine of ten, but about one magnetic run in fifty ended in another state."}, "notes": ["A learned potential took the relaxation's first steps, and DFT finished it. No distortion of lower symmetry was looked for, except any that an order of spins or orbitals brings, so the crystal may be unstable against one.", "The values with spin–orbit coupling rest on a further run, with no atom moved. All the others leave it out. In our tests on six compounds, our DFT code and VASP differed by 0.01 eV per atom on average in the coupling's effect on the formation energy.", "The hull is built from a list of measured and predicted phases of these elements, in the same method. Most of those were relaxed by a learned potential and then loosely by DFT, which in a few left the potential's cell as it was.", "In our tests the cohesive energies of 22 transition metals missed by 0.4 eV per atom on average, and a compound carries its elements' errors in proportion.", "The states at the Fermi level are averaged over about 0.1 eV.", "A label such as Pt1 counts that element's sites, in the structure's order.", "The formation energy is relative to double hcp La, fcc Pt and black As (not its usual form)."], "values": {"formation_energy_eV_per_atom": -1.028, "energy_above_hull_meV_per_atom": 70, "cohesive_energy_eV_per_atom": 5.23, "band_gap_eV": 0.0, "states_at_fermi_level_per_eV_per_atom": 0.26, "unenhanced_sommerfeld_coefficient_mJ_per_K2_per_mol_of_atoms": 0.62, "density_g_per_cm3": 11.38, "volume_Å3_per_atom": 19.82, "magnetic_order": "none", "formation_energy_with_spin_orbit_eV_per_atom": -1.006, "band_gap_with_spin_orbit_eV": 0.0, "states_at_fermi_level_with_spin_orbit_per_eV_per_atom": 0.28, "dimensions_of_bonding": 3, "is_polar": false, "nearest_neighbours_Å": {"Pt–As": 2.48, "La–Pt": 3.31}, "neighbours": {"La": "9 Pt (4 at 3.31, 4 at 3.45 and 1 at 3.59 Å) and 8 As (4 at 3.33 and 4 at 3.39 Å) [1 more As at 3.68 Å]", "Pt1": "4 As at 2.58 Å, 4 Pt at 3.19 Å and 4 La at 3.31 Å [PtAs₄ tetrahedron, angles 104 to 122°]", "Pt2": "5 As (1 at 2.48 and 4 at 2.52 Å) and 5 La (4 at 3.45 and 1 at 3.59 Å) [distorted PtAs₅ square pyramid]", "As1": "4 Pt at 2.52 Å and 4 La at 3.33 Å", "As2": "5 Pt (1 at 2.48 and 4 at 2.58 Å) and 4 La at 3.39 Å"}, "lowest_mixture_of_other_formulas": [{"formula": "LaPtAs", "space_group": "P6_3/mmc", "share_of_atoms": 0.508, "formation_energy_eV_per_atom": -1.473, "structure_is_by_analogy": true}, {"formula": "PtAs2", "space_group": "Pa-3", "share_of_atoms": 0.323, "formation_energy_eV_per_atom": -0.592, "structure_is_from": "the Materials Project"}, {"formula": "La2Pt8As", "space_group": "Amm2", "share_of_atoms": 0.169, "formation_energy_eV_per_atom": -0.944, "structure_is_by_analogy": true}], "energy_above_that_mixture_meV_per_atom": 70}, "structure": {"origin_choice": 2, "cell": {"a": 4.507, "c": 9.755}, "sites": [["La", "2c", 0.25, 0.25, 0.2481], ["Pt", "2a", 0.75, 0.25, 0], ["Pt", "2c", 0.25, 0.25, 0.6162], ["As", "2b", 0.75, 0.25, 0.5], ["As", "2c", 0.25, 0.25, 0.8708]], "relaxed_in": "r²SCAN", "before_relaxation": {"source": "a calculated one from the Alexandria database", "space_group": "P4/nmm", "origin_choice": 2, "cell": {"a": 4.519, "c": 9.869}, "sites": [["La", "2c", 0.25, 0.25, 0.2482], ["Pt", "2a", 0.75, 0.25, 0], ["Pt", "2c", 0.25, 0.25, 0.618], ["As", "2b", 0.75, 0.25, 0.5], ["As", "2c", 0.25, 0.25, 0.8705]]}}, "notes_on_the_results": {"notes": ["Through its 8 As, La shares faces with 4 La and 5 Pt, edges with 4 La and 4 Pt, and corners with 4 La and 12 Pt. Through its 4 As, Pt1 shares edges with 4 La and 4 Pt, and corners with 8 La and 8 Pt (Pt–As–Pt 119 to 122°). Through its 5 As, Pt2 shares faces with 5 La, edges with 4 Pt, and corners with 4 La and 8 Pt (Pt–As–Pt 119 to 127°).", "Learned potentials relaxed some other structures of this formula and put them higher, and DFT didn't calculate them. The nearest is in space group I4/mmm, and is estimated to lie about 135 meV per atom higher.", "The relaxed crystal is itself among the listed phases, one built by analogy with a form of LaNi₂As₂.", "No lower state came from starting with parallel spins.", "Its electrons could fill whole bands, but these overlap the next by at least 1.84 eV."]}, "run_times": {"relaxation_and_ground_state": ["The learned potential PET-MAD, first guess at the structure, which DFT may not use (10 atoms): 11 s on 4 vCPUs (Intel Xeon).", "Our DFT code, r²SCAN single point, 5 runs (10 atoms): from 12 s (192 k-points, light settings) to 37 s (432 k-points) on 4 vCPUs (Intel Xeon), summing to 1.8 min.", "Our DFT code, r²SCAN relaxation (10 atoms, 192 k-points, 5 steps): 34 s on 4 vCPUs (Intel Xeon).", "Our DFT code, r²SCAN relaxation (10 atoms, 432 k-points, 3 steps): 15 s on 16 vCPUs (Intel Xeon).", "Our DFT code, r²SCAN single point with band energies (10 atoms, 216 k-points, bands at 115 k-points): 13 s on 16 vCPUs (Intel Xeon).", "Our DFT code, r²SCAN single point with density of states (10 atoms, 147 k-points, 1,176-point k-mesh for the density of states): 12 s on 16 vCPUs (Intel Xeon).", "Our DFT code, r²SCAN+SOC single point with density of states (10 atoms, 147 k-points, 1,176-point k-mesh for the density of states): 34 s on 16 vCPUs (Intel Xeon).", "Together these used 30 vCPU-minutes."]}}